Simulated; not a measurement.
{"formula": "Sr3NiOs2O9", "space_group": "P-3m1", "property": "Mössbauer parameters", "of": {"nucleus": "189Os"}, "method": {"name": "r²SCAN", "program": "dft", "known_error": "These runs use the DFT code's usual PAW data, as the ground state did."}, "notes": ["The parameters are for atoms at rest. Velocities are for the γ ray of 36.2 keV. They are calculated without the U, on the structure and in the magnetic order that r²SCAN+U gave. The coupling is eQVzz, for the ground level's tabulated quadrupole moment Q of +860 mb (Stone, IAEA, INDC(NDS)-0833, 2021).", "The hyperfine field rests on the calculated magnetic order, leaves out its orbital and dipolar parts, which can be as large, and isn't given as a value. It has hardly been tested at this nucleus, and may be several times off.", "The isomer shift is against a source of ¹⁸⁹Ir, from the density at the nucleus by a straight line that is fitted to the measured shifts of 5 sites. So few sites, none of them in an alloy, make the known error itself unsure, and three of them are complex ions, which we calculated in salts of our own choice. We haven't compared this nucleus's calculated couplings with measured ones.", "Spin–orbit coupling is left out, which can move the gradients at and beside Os. In our tests it moved some heavy elements' by next to nothing, and Bi's in Bi₂Se₃ by over half.", "The gradients are those of the magnetic state, whose order, uneven filling of the orbitals or slight distortion can give a site a gradient or an asymmetry that the structure's symmetry forbids.", "The gradient at Os depends on how its open d shell is filled, which spin–orbit coupling, left out here, can change. In our tests on four salts of Fe with nearly degenerate d orbitals, the splittings were mostly 1.6 to 3 times too large.", "The remaining notes are on the crystal's structure and ground state.", "With spin–orbit coupling a gap in r²SCAN+U is usually too narrow, so it needn't be nearer the real one than the gap without.", "The magnetic orders were compared without spin–orbit coupling, which is strong on Os, and can change which is lowest.", "r²SCAN+U can choose the wrong magnetic order, or give one to a crystal that really has none."], "caution": "The crystal's structure or ground state is in some doubt; see the notes after the results.", "values": {"sites": {"Os": {"isomer_shift_mm_per_s": 0.02, "quadrupole_coupling_mm_per_s": -0.74, "Vzz_1e21_V_per_m2": -1.04, "asymmetry": 0, "Vzz_axis": "along c", "contact_hyperfine_field_T": null}}}, "structure": {"cell": {"a": 5.576, "c": 6.844}, "sites": [["Sr", "1a", 0, 0, 0], ["Sr", "2d", "1/3", "2/3", 0.348], ["Ni", "1b", 0, 0, 0.5], ["Os", "2d", "1/3", "2/3", 0.8331], ["O", "3e", 0.5, 0, 0], ["O", "6i", 0.1708, 0.8292, 0.6729]], "relaxed_in": "r²SCAN+U (U = 2.4 eV on Ni)", "starting_structure": "a calculated one from the Alexandria database"}, "ground_state": {"method": "r²SCAN+U", "program": "dft", "energy_above_hull_meV_per_atom": 0, "magnetic_order": "antiferromagnetic"}, "notes_on_the_results": {"notes": ["At Os the calculation gives a contact hyperfine field of size 67.8 T.", "By Löwdin's projections in the DFT code, Os's d orbitals hold 5.78 electrons, and dxy + dx²−y² − (dxz + dyz)/2 − dz² is −0.01, with z along the axis of Vzz. These counts move charge from anions to cations, so they compare only between sites with like neighbours, and to about 0.03 electron. A positive imbalance makes Vzz more positive, but uneven p orbitals, which aren't counted, often outweigh it.", "The remaining notes are on the crystal's structure and ground state.", "The ground state's band edges weren't searched for again with spin–orbit coupling, so its gap with that may be too wide.", "The crystal has moments on Os, which has no U, and in our tests on such compounds the gap in r²SCAN+U was typically a third of HSE06's."]}, "run_times": {"this_property": ["r²SCAN single point with electric field gradients (30 atoms, 144 k-points, spin-polarised): 47 s on 4 vCPUs (Intel Xeon).", "r²SCAN single point (30 atoms, 36 k-points, spin-polarised): 37 s on 4 vCPUs (Intel Xeon).", "r²SCAN single point (30 atoms, 144 k-points, spin-polarised): 20 s on 16 vCPUs (Intel Xeon).", "r²SCAN single point (30 atoms, 144 k-points, spin-polarised): 37 s on 16 vCPUs (Intel Xeon).", "Together these used 21 vCPU-minutes."]}}